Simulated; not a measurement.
{"formula": "La2SiO4Se", "space_group": "Pbcm", "property": "point defect", "of": {"defect": "F on O's site", "site": ["O", "8e", 0.2341, 0.5789, 0.0325]}, "method": {"name": "r²SCAN supercell at one k-point, searched from several starting structures in PBEsol, corrected for its size, and set against HSE06's band edges", "program": "VASP 6.6.1, with our DFT code for the band edges and the permittivity, and pydefect 0.10.1 for the correction"}, "notes": ["Charges from +1 to −1 were calculated, in a supercell of 64 atoms whose images lie 9.7 Å apart. There, at one mean-value k-point, away from Γ, VASP relaxed twelve defect structures with PBEsol, and then, with r²SCAN, the best at each charge that the defect held. A relaxation stops, often at its first step in the second functional, once it is predicted to gain under 4 meV more in the first or 8 meV in the second, and that gain is counted. One that runs out of steps may have up to 50 meV left. The size correction (after Kumagai and Oba) uses a static permittivity of 16 to 32 by axis. Of two sites it is on the one that is lowest at a charge of +1, by 0.14 eV in PBEsol. Its other charges were started only there, and on another site its levels may differ.", "The remaining notes are on the crystal's structure and ground state.", "The gap in r²SCAN is typically 20 to 30% too narrow, by our tests."], "caution": "Some of these results are doubtful; see the notes after them.", "values": {"host_band_gap_eV": 3.75, "stable_charges": [1, -1], "transition_levels": [{"charges": "+1/-1", "above_valence_band_eV": 2.48, "below_conduction_band_eV": 1.28}], "formation_energy_with_fermi_level_at_valence_band_top_eV": {"+1": -0.28, "-1": 4.67}, "formation_energy_with_fermi_level_in_mid_gap_eV": 1.6, "growth_for_these_energies": {"favours_the_defect": "most", "chemical_potentials_from_elements_at_0_K_eV": {"F": -5.23, "O": -4.86}, "in_equilibrium_with": ["elemental Si", "solid La₂SeF₄ (structure by analogy)"]}}, "structure": {"cell": {"a": 6.303, "b": 7.346, "c": 11.221}, "sites": [["La", "4c", 0.1067, 0.25, 0], ["La", "4d", 0.3754, 0.5381, 0.25], ["Si", "4c", 0.6114, 0.25, 0], ["O", "8e", 0.2341, 0.5789, 0.0325], ["O", "8e", 0.4529, 0.2313, 0.6154], ["Se", "4d", 0.0803, 0.8989, 0.25]], "relaxed_in": "r²SCAN", "starting_structure": "a calculated one from the Materials Project"}, "ground_state": {"method": "r²SCAN", "program": "our DFT code", "energy_above_hull_meV_per_atom": 0, "magnetic_order": "none"}, "notes_on_the_results": {"notes": ["Aligned by the mean electrostatic potential, HSE06's valence-band top lies 0.29 eV below r²SCAN's, and its conduction-band bottom 0.53 eV above r²SCAN's, whose gap is 2.93 eV with the supercell's settings. Unless it is said below, a deep level stays put while those edges move, so its depth changes by that edge's shift.", "The level (+1/−1) takes more than one electron at once (negative U), and there the charge 0 lies 0.56 eV higher with its electron self-trapped (and its self-interaction taken out).", "At a charge of +1, it has 1 Si at 1.69 Å, where O had 1 Si at 1.63 Å. At a charge of −1, it has 3 La at 2.39 to 2.49 Å and 3 O at 2.73 to 2.83 Å, where O had 1 Si at 1.63 Å, 3 La at 2.52 to 2.61 Å and 3 O at 2.59 to 2.82 Å (of which 1 Si is now 2.97 Å away), and lies 0.3 Å off the site, and one Si atom has moved 1.1 Å away from the defect's site.", "Much of the conduction-band bottom lies on La, whose 4f levels r²SCAN misplaces, so the defect's levels are less sure than usual.", "These further numbers aren't settled. The distortion that traps the electron costs 0.68 eV, so that its light would peak at 2.35 eV.", "With the Fermi level at the valence-band top, the formation energy is 2.76 eV at a charge of 0. By these runs that charge is never stable.", "F₂ and O₂ are taken as no richer than at 1000 K and 1 bar, and all else is at 0 K. With the Fermi level less than 0.28 eV above the valence-band top its energy is below zero, so it would form until it had pushed the Fermi level back.", "Only the nearest neighbours are listed, so longer bonds may be left out. HSE06 often makes so wide a gap too narrow, by a few tenths of an eV or, in the widest, by over 2 eV, so levels may lie further from one edge or both than is given, and one just inside the true gap may be missed. The edges' error also passes into the formation energies of charged states, and of those with a shallow or localised carrier."], "on_the_method": {"known_error": "Twenty donors' levels were 0.15 eV from measured ones on average, but the seven deeper than 0.1 eV were 0.4 off and the worst 1.4; formation energies were 0.5 eV off for Schottky and Frenkel pairs, nearly all in halides, and a like calculation of neutral oxygen vacancies was 0.8 eV off."}}, "run_times": {"this_property": ["Our DFT code, r²SCAN single point (32 atoms, 16 k-points): 63 s on 4 vCPUs (AMD EPYC 7R43).", "Our DFT code, HSE06 single point (32 atoms, 16 k-points): 3.7 min on 16 vCPUs (Intel Xeon).", "Our DFT code, r²SCAN single point with band energies (32 atoms, 54 k-points, bands at 4 k-points): 17 s on 16 vCPUs (Intel Xeon).", "Our DFT code, r²SCAN DFPT Γ-point phonons, permittivity and Born charges with their ground state (32 atoms, 36 k-points, further k-points of its own for the field's response): 3.6 min on 16 vCPUs (AMD EPYC).", "pydefect, finite-size charge corrections, 18 runs: 2 to 6 s each on 4 vCPUs (AMD EPYC), summing to 53 s.", "Its runs, timed or not, include those on the perfect crystal, and any on an element, but not those behind its hull of competing phases."]}}